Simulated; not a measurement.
{"formula": "GeO2", "space_group": "P4_2/mnm", "property": "phonon spectrum", "method": {"name": "harmonic phonons by finite displacements in r²SCAN", "program": "The DFT code for the forces and phonopy 4.13 for the interpolation, with our own scripts for the force constants and sums", "known_error": "In our tests of r²SCAN on insulators without moments, the highest optical frequency at Γ, without any longitudinal shift, was typically 1.3% from the measured one (91 crystals) and the entropy at 298 K 1.2% (62), with nine in ten within about 6 and 4%, but one soft polar mode was 30% too low."}, "notes": ["The force constants are from frozen waves at 7 distinct wavevectors, on a superlattice that is at least 10 Å across.", "The LO–TO splitting is from Born charges and ε∞ found by perturbation theory with r²SCAN.", "The sums over the modes are given whether or not the crystal survives to each temperature, and leave out anharmonicity and thermal expansion.", "An instability between the calculated wavevectors could be missed, as could a weak one to a uniform strain.", "The Debye temperature is that of a Debye spectrum with the same mean frequency, and can lie far from the usual one, which rests on the sound waves.", "The dispersion's lines are in the reciprocal axes of the conventional cell, and run from Γ up to the wave that doubles the primitive cell. A point with * is interpolated, which is least sure for the lowest branches, and can make a real mode imaginary. At ζ = 0 the longitudinal modes have their shift for that direction.", "The remaining notes are on the crystal's structure and ground state.", "The gap in r²SCAN is typically 20 to 30% too narrow, by our tests."], "values": {"has_imaginary_modes": false, "highest_frequency_cm-1": 855, "optical_frequencies_at_gamma_cm-1": [167, 213, 311, 311, 363, 363, 475, 502, 523, 523, 648, 650, 650, 691, 855], "frequencies_at_zone_boundary_cm-1": {"M": [135, 135, 177, 177, 311, 311, 341, 341, 421, 421, 531, 531, 580, 580, 662, 662, 830, 830], "X": [161, 161, 206, 206, 258, 258, 329, 329, 441, 441, 504, 504, 601, 601, 662, 662, 845, 845], "A": [175, 175, 255, 255, 321, 321, 332, 332, 428, 428, 579, 579, 583, 583, 664, 664, 814, 814], "R": [191, 191, 203, 203, 333, 333, 339, 339, 444, 444, 519, 519, 643, 643, 714, 714, 790, 790], "Z": [203, 203, 233, 233, 352, 352, 362, 362, 406, 406, 585, 585, 643, 643, 698, 698, 782, 782]}, "dispersion_cm-1": {"(ζ, 0, 0)": {"ζ = 0": [0, 0, 0, 167, 213, 311, 363, 363, 468, 475, 502, 523, 523, 648, 650, 691, 822, 855], "ζ = 1/8*": [46, 61, 69, 179, 210, 313, 357, 358, 464, 471, 498, 522, 534, 645, 651, 686, 826, 854], "ζ = 1/4*": [90, 119, 136, 201, 204, 317, 338, 346, 456, 459, 495, 518, 555, 635, 655, 676, 834, 851], "ζ = 3/8*": [129, 169, 185, 198, 223, 301, 327, 333, 446, 447, 497, 511, 578, 620, 659, 668, 840, 848], "ζ = 1/2": [161, 161, 206, 206, 258, 258, 329, 329, 441, 441, 504, 504, 601, 601, 662, 662, 845, 845]}, "(ζ, ζ, 0)": {"ζ = 0": [0, 0, 0, 167, 213, 311, 363, 363, 468, 475, 502, 523, 523, 648, 650, 691, 822, 855], "ζ = 1/8*": [44, 65, 121, 190, 208, 313, 340, 364, 462, 466, 496, 525, 539, 642, 654, 682, 827, 853], "ζ = 1/4*": [90, 122, 194, 223, 238, 278, 321, 364, 446, 446, 499, 528, 560, 623, 660, 669, 831, 847], "ζ = 3/8*": [123, 163, 182, 187, 284, 294, 333, 355, 427, 427, 516, 530, 575, 598, 662, 663, 831, 836], "ζ = 1/2": [135, 135, 177, 177, 311, 311, 341, 341, 421, 421, 531, 531, 580, 580, 662, 662, 830, 830]}, "(0, 0, ζ)": {"ζ = 0": [0, 0, 0, 167, 213, 311, 311, 363, 363, 475, 523, 523, 648, 650, 650, 691, 787, 855], "ζ = 1/8*": [71, 71, 141, 188, 251, 314, 314, 348, 348, 469, 546, 546, 640, 640, 656, 692, 783, 852], "ζ = 1/4*": [132, 132, 238, 266, 310, 310, 325, 325, 329, 449, 591, 591, 620, 620, 670, 700, 771, 841], "ζ = 3/8*": [176, 176, 264, 264, 301, 343, 343, 359, 392, 414, 594, 594, 631, 631, 682, 710, 760, 817], "ζ = 1/2": [203, 203, 233, 233, 352, 352, 362, 362, 406, 406, 585, 585, 643, 643, 698, 698, 782, 782]}}, "density_of_states": {"bin_width_cm-1": 50, "percent_of_modes": [0, 1, 3, 9, 9, 6, 15, 7, 7, 1, 7, 7, 8, 8, 3, 3, 8, 0]}, "mean_frequency_cm-1": 455, "mean_frequency_by_element_cm-1": {"Ge": 289, "O": 538}, "debye_temperature_of_the_mean_frequency_K": 873, "widest_gap_cm-1": 20, "branch_groups": [{"branches": 10, "range_cm-1": [0, 475], "kinetic_energy_percent": {"Ge": 55, "O": 45}}, {"branches": 8, "range_cm-1": [495, 855], "kinetic_energy_percent": {"O": 94}}], "zero_point_energy_meV_per_atom": 84.6, "vibrational_free_energy_meV_per_atom": {"50 K": 85, "100 K": 84, "200 K": 79, "298 K": 68, "600 K": 3, "1000 K": -136}, "vibrational_entropy_J_per_K_mol_atoms": {"50 K": 0.3, "100 K": 2.0, "200 K": 7.6, "298 K": 13.4, "600 K": 27.3, "1000 K": 39.2}, "isochoric_heat_capacity_J_per_K_mol_atoms": {"50 K": 0.9, "100 K": 4.7, "200 K": 12.1, "298 K": 16.8, "600 K": 22.3, "1000 K": 23.9}, "isochoric_specific_heat_at_298_K_J_per_g_K": 0.482, "mean_on_site_force_constant_N_per_m": {"Ge": 440, "O": 307}, "rms_displacement_along_one_axis_at_298_K_Å": {"Ge": 0.049, "O": 0.061}, "rms_displacement_along_one_axis_at_0_K_Å": {"Ge": 0.031, "O": 0.048}, "rms_displacement_by_axis_at_298_K_Å": {"Ge": {"c": 0.043, "perpendicular to c": 0.052}, "O": {"c": 0.054, "perpendicular to c": 0.065}}}, "measured": ["The measured standard entropy is 13.23 J/(K·mol of atoms), at 298 K (quoted by the CRC Handbook of Chemistry and Physics, 2000).", "The measured highest Raman-active phonon that isn't an LO mode is 873 cm⁻¹, by Raman spectroscopy (Micoulaut et al., arXiv:cond-mat/0609730, 2006).", "A measured entropy includes any share of the spins and of the conduction electrons, and what expansion adds, which a value at a fixed volume leaves out.", "A measured frequency includes anharmonicity, which a harmonic one leaves out, and a mode that the measurement doesn't see can lie higher.", "Measured: Debye temperature 870 K (tetragonal).", "Measured: heat capacity 50.166 J/(mol K) (tetragonal, 298 K).", "Measured: heat capacity 50.166 J/(mol K) (crII, 298.15 K).", "Measured: highest zone-centre phonon 873 cm⁻¹ (rutile-type, 300 K, micro-Raman spectroscopy).", "Measured: highest zone-centre phonon 870 cm⁻¹ (rutile, single crystal, B2g, Raman).", "Measured: standard entropy 39.71 J/(mol K) (crII, 298.15 K).", "Measured: standard entropy 9.5 cal/(mol K) (tetragonal, 298 K)."], "structure": {"cell": {"a": 4.411, "c": 2.87}, "sites": [["Ge", "2a", 0, 0, 0], ["O", "4f", 0.306, 0.306, 0]], "relaxed_in": "r²SCAN", "starting_structure": "a measured one from the Crystallography Open Database"}, "ground_state": {"method": "r²SCAN", "program": "dft", "energy_above_hull_meV_per_atom": 0, "magnetic_order": "none"}, "notes_on_the_results": {"notes": ["The optical frequencies at Γ are without the shift of the longitudinal modes, which takes none above the highest.", "The zone's boundary is listed only where a wave doubles the cell. The softest mode there has 88% of its kinetic energy on Ge and 12% on O, and moves the atoms mostly perpendicular to c. Ge moves furthest."]}, "run_times": {"this_property": ["r²SCAN single point, 17 runs: from 5 s (6 atoms, 432 k-points) to 37 s (12 atoms, 216 k-points) on 4 vCPUs, summing to 7.0 min.", "r²SCAN single point, 6 runs (24 atoms, 108 k-points): 10 to 24 s each on 16 vCPUs (AMD EPYC), summing to 82 s.", "r²SCAN DFPT permittivity and Born charges with their ground state (6 atoms, 250 k-points, 360-point k-mesh for the field's response in a reduced basis): 2.4 min on 4 vCPUs (Intel Xeon).", "phonopy, phonon spectrum and thermal properties from given force constants (6 atoms): 2 s on 4 vCPUs (Intel Xeon).", "phonopy, phonon density of states from given force constants (6 atoms): 1 s on 4 vCPUs (Intel Xeon).", "phonopy, phonon dispersion from given force constants (6 atoms): 1 s on 4 vCPUs (Intel Xeon).", "Together these used 60 vCPU-minutes."]}}